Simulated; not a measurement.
{"subject": "Diffusion of one Co adatom on monolayer WS₂ under 1.5% of biaxial tension", "series": ["Adatoms on monolayer WS₂ under 1.5% of biaxial tension, in which the adatom changes", "Co adatoms on monolayer WS₂, under strain, in which the biaxial strain changes"], "substrate": "The cell has W₁₆S₃₂ and one adatom, in 12.87 × 12.87 Å at 60°, and is 18.6 Å high. The sheet is free-standing, with no atom held, and its unstrained r²SCAN+rVV10 lattice constant is 3.170 Å. The clean slab was relaxed in each semilocal method, also from one random shake, which found nothing lower by over 0.02 eV.", "method": {"r²SCAN+rVV10": "Plane-wave PAW in the DFT code, with a cutoff of 510 eV (the middle of a smooth one), 2 × 2 k-points centred on Γ, Gaussian smearing of 0.01 eV extrapolated to zero, and a dipole correction. Spin is collinear, with a free moment. Each site and saddle is converged to 0.03 eV/Å on DFT's own forces, and each saddle's DFT curvature along its path is negative or nearly zero, unless a doubt says otherwise. Forces had an SCF tolerance of 1e-6 eV an atom, which is looser than the default. Each energy had the default, and the program's search for lower electronic states.", "rev-vdW-DF2": "Converged in the same way at its own lattice constant (+0.1%), with a cutoff of 420 eV. Its points began at r²SCAN+rVV10's, and it had no search of its own for other sites or paths.", "PBEsol": "Converged in the same way at its own lattice constant (-0.8%), with a cutoff of 420 eV. Its points began at r²SCAN+rVV10's, and it had no search of its own for other sites or paths.", "HSE06+D3(BJ)": "Single points on r²SCAN+rVV10's structures, at 420 eV, with the search for lower electronic states. D3 has its published weights, under which its coefficients can jump along a path, so the barriers are HSE06's without it. Only each route's highest saddle was repeated.", "search": "The learned potential PET-OMat-S v1.0.0, corrected to this case's 16 r²SCAN+rVV10 points, proposed the structures. From 6 unlike places it found 2 sites and traced 2 paths between sites. Exchange with the surface's atoms isn't covered. Every energy here is DFT's, but which sites a saddle joins, and the stability of each point in other directions, rest on that corrected potential.", "left_out": "The energies have no zero-point or thermal part, and no spin–orbit coupling. The cell is neutral, and the surface has no defects but those named."}, "known_errors": ["Against 87 measured barriers on flat faces, mostly of metals, r²SCAN+rVV10's median error is 26% (0.08 eV), more often too high than too low, which misses our mark of 20%. Between cases that share an adatom or a substrate and differ by over 0.1 eV, it has the right order in 169 of 186 pairs, with a mean error of 47% of the mean difference. The measurements have errors too, and those of different laboratories sometimes differ severalfold. Only 9 of them aren't on metals (Ge(001), Si(001), TiO2(110), graphene), and there the median error is 31% (0.09 eV), or 26% in PBEsol.", "Against 26 measured adsorption energies of metal atoms, nearly all on metals, r²SCAN+rVV10's median error is 26% (0.53 eV; always guessing the measured median gives 15%), and it binds too strongly in 21. That misses our mark of 10%.", "A harder search from other starts, begun on another potential, was made for 10 random cases of this sort. It changed 1 of 8 barriers by over 0.03 eV (+0.03 eV), and 1 more had a value in only one of the searches. Rearranged structures are only met by chance, and it met one over 0.1 eV below the usual search's lowest in none of those cases. In one its lowest site was 0.4 eV (15%) higher.", "In 5 random cases on sheets, a wider cell changed barriers by a mean of 0.01 eV (2% of their mean size) and at most 0.02 eV, and adsorption energies by a mean of 0.03 eV (1% of their mean size) and at most 0.08 eV. In 1 case the larger cell gave no barrier."], "meanings": "An adsorption energy is from the clean slab and the free atom, and is negative where the atom binds. A barrier for hopping is the highest saddle on the lowest route that was found from the adatom's lowest site to a copy of it, less that site's energy. A structure counts as rearranged, and not as a site, if an atom of the slab has left its place, or if the adatom lies over 2 Å below where it would touch the slab from above (by covalent radii).", "energies_eV": {"barrier for hopping, in the easiest direction": {"r²SCAN+rVV10": 0.822, "rev-vdW-DF2": 0.846, "PBEsol": 0.936, "HSE06": 0.664}, "adsorption energy": {"r²SCAN+rVV10": -2.2, "rev-vdW-DF2": -2.552, "PBEsol": -3.208, "HSE06+D3(BJ)": -1.275}}, "agreement_between_methods": ["The barrier for hopping spans 0.272 eV among these 4 methods, or 33% of their mean size.", "The adsorption energy spans 1.933 eV among these 4 methods, or 84% of their mean size.", "They agree on the sign of each energy that more than one of them gives."], "rates_per_second": {"about": "At 25, 100, 250 and 400 °C, for crossing one copy of that saddle from the site that its barrier counts from, by transition-state theory with no tunnelling or recrossing. Every method takes r²SCAN+rVV10's prefactors, which treat the adatom alone, on a held slab, as a quantum harmonic oscillator. The prefactors haven't been checked against measurements, and an error of 0.1 eV in a barrier changes a rate 49-fold at 25 °C and 5.6-fold at 400 °C.", "hopping, in the easiest direction": {"prefactor": "4.7e12, 4.6e12, 4.6e12, 4.6e12 (from vibrations of 5.5, 5.7 and 7.3 THz at the site, and 6.1 and 8.1 THz across the saddle)", "r²SCAN+rVV10": "5.9e-2, 3.7e1, 5.6e4, 3.2e6", "rev-vdW-DF2": "2.3e-2, 1.7e1, 3.3e4, 2.1e6", "PBEsol": "7.0e-4, 1.1e0, 4.4e3, 4.5e5", "HSE06": "2.8e1, 5.0e3, 1.8e6, 4.9e7", "fastest_over_slowest": "4.0e4, 4.7e3, 4.2e2, 1.1e2"}}, "routes_in_r²SCAN+rVV10": {"barrier for hopping, in the easiest direction": "Routes of this height span the whole plane. On the corrected potential one of them has 2 moves, of 2.0 and 1.9 Å, and advances by (-1.6, -2.8) Å."}, "sites_and_saddles_in_r²SCAN+rVV10": {"lowest site": {"place": "the site above W", "nearest_neighbours_A": "2 S at 2.10, 1 S at 2.17, 1 W at 2.52", "height_over_the_clean_slab's_outermost_atom_A": 0.96, "most_displaced_atom_of_the_slab": "S, by 0.09 Å", "adatom's_Bader_charge_e": 0.5, "adatom's_Hirshfeld_moment_muB": 1.15, "cell's_moment_muB": 1.0, "highest_filled_and_lowest_empty_level_at_the_sampled_k_points_from_the_vacuum_eV": {"r²SCAN+rVV10": [-4.72, -4.04], "HSE06+D3(BJ)": [-4.8, -3.48]}, "atoms_around_the_adatom_A": "Co 0.00 0.00 0.00; S 1.61 1.01 -0.90; S -0.07 -1.90 -0.90; S -1.71 0.99 -0.91; W -0.03 0.02 -2.52; S 3.16 -1.82 -0.96; S -0.05 3.76 -0.96; S -3.28 -1.84 -0.96; W 3.16 0.03 -2.51; W 1.55 -2.76 -2.51; W 1.55 2.84 -2.51; W -1.68 -2.76 -2.51; W -1.65 2.83 -2.51; W -3.28 0.01 -2.51"}, "saddle of the hop": {"energy_over_the_lowest_site_eV": 0.822, "place": "0.6 Å from a hexagon's centre", "nearest_neighbours_A": "2 S at 2.04, 1 S at 2.64, 1 W at 2.77", "height_over_the_clean_slab's_outermost_atom_A": 1.02, "most_displaced_atom_of_the_slab": "S, by 0.19 Å", "adatom's_Bader_charge_e": 0.53, "adatom's_Hirshfeld_moment_muB": 1.29, "cell's_moment_muB": 1.0, "highest_filled_and_lowest_empty_level_at_the_sampled_k_points_from_the_vacuum_eV": {"r²SCAN+rVV10": [-4.64, -3.71], "HSE06+D3(BJ)": [-4.63, -3.5]}, "adatom's_rough_share_of_the_motion_along_the_path": 0.92, "atoms_around_the_adatom_A": "Co 0.00 0.00 0.00; S -1.78 -0.25 -0.96; S 1.78 -0.25 -0.96; S 0.00 2.45 -0.98; W 0.00 -1.17 -2.51; S 0.00 -3.08 -1.01; W -1.65 1.55 -2.56; W 1.65 1.56 -2.56"}, "other site 1": {"energy_over_the_lowest_site_eV": 0.41, "place": "a hexagon's centre", "nearest_neighbours_A": "3 S at 2.06, 3 W at 2.67", "height_over_the_clean_slab's_outermost_atom_A": 0.39, "most_displaced_atom_of_the_slab": "S, by 0.22 Å", "adatom's_Bader_charge_e": 0.35, "adatom's_Hirshfeld_moment_muB": 0.98, "cell's_moment_muB": 1.0, "highest_filled_and_lowest_empty_level_at_the_sampled_k_points_from_the_vacuum_eV": {"r²SCAN+rVV10": [-5.19, -4.25]}, "atoms_around_the_adatom_A": "Co 0.00 0.00 0.00; S -1.76 -1.02 -0.27; S 0.00 2.04 -0.27; S 1.77 -1.02 -0.27; W -1.66 0.96 -1.86; W 1.66 0.96 -1.86; W 0.00 -1.92 -1.86; S -3.26 1.88 -0.37; S 3.27 1.89 -0.37; S 0.00 -3.77 -0.37; S -1.59 -0.92 -3.39; S 0.00 1.83 -3.39; S 1.59 -0.92 -3.39"}}, "clean_surface": {"band_edges_on_a_Γ_centred_3x3_mesh_from_the_vacuum_eV": {"r²SCAN+rVV10": [-5.85, -4.26], "HSE06+D3(BJ)": [-6.06, -4.08]}, "the_same_at_the_k_points_of_the_adatom's_runs,_which_can_miss_the_edges": {"r²SCAN+rVV10": [-5.85, -3.97], "HSE06+D3(BJ)": [-6.06, -3.77]}}, "free_atom": {"moment_muB": {"r²SCAN+rVV10": 3.0, "rev-vdW-DF2": 3.0, "PBEsol": 3.0, "HSE06+D3(BJ)": 3.0}}, "run_times": ["r²SCAN+rVV10 scan of a sheet's lattice constant in the DFT code (3 atoms): 13 s on 8 vCPUs (AMD EPYC).", "r²SCAN+rVV10 relaxation of a clean slab (48 atoms): 109 s on 16 vCPUs (AMD EPYC).", "search for sites and paths on the learned potential PET-OMat-S v1.0.0 (49 atoms): 72 s on 8 vCPUs (Intel Xeon).", "r²SCAN+rVV10 single points that steer the search in the DFT code, 3 runs (49 atoms): 13 to 25 s each on one H100.", "search for sites and paths on the learned potential PET-OMat-S v1.0.0, corrected to the DFT points so far, 2 runs (49 atoms): 75 to 92 s each on 8 vCPUs (AMD EPYC, Intel Xeon).", "r²SCAN+rVV10 points that settle a minimum, and its search for lower states, in the DFT code, 2 runs (49 atoms): 35 to 56 s each on one H100.", "r²SCAN+rVV10 points that settle a saddle, and its search for lower states, in the DFT code (49 atoms): 45 s on one H100.", "r²SCAN+rVV10 single point of a clean slab, with the search for lower states, in the DFT code (48 atoms): 15 s on one H100.", "r²SCAN+rVV10 states of a free atom in the DFT code (1 atoms): 152 s on 8 vCPUs (AMD EPYC).", "r²SCAN+rVV10 single point of a clean slab, for its band edges, in the DFT code (48 atoms): 9 s on one H200.", "r²SCAN+rVV10 single points for the adatom's vibrations in the DFT code, 2 runs (49 atoms): 27 to 28 s each on one H100.", "rev-vdW-DF2 scan of a sheet's lattice constant in the DFT code (3 atoms): 23 s on 8 vCPUs (AMD EPYC).", "rev-vdW-DF2 relaxation of a clean slab, 2 runs (48 atoms): 16 to 61 s each on 16 vCPUs (AMD EPYC).", "rev-vdW-DF2 single point of a clean slab, with the search for lower states, in the DFT code (48 atoms): 30 s on 16 vCPUs (AMD EPYC).", "rev-vdW-DF2 states of a free atom in the DFT code (1 atoms): 109 s on 8 vCPUs (AMD EPYC).", "rev-vdW-DF2 points that settle a minimum, and its search for lower states, in the DFT code (49 atoms): 110 s on one H100.", "rev-vdW-DF2 points that settle a saddle, and its search for lower states, in the DFT code (49 atoms): 29 s on one H100.", "PBEsol scan of a sheet's lattice constant in the DFT code (3 atoms): 12 s on 8 vCPUs (AMD EPYC).", "PBEsol relaxation of a clean slab, 2 runs (48 atoms): 7 to 35 s each on 16 vCPUs (AMD EPYC).", "PBEsol single point of a clean slab, with the search for lower states, in the DFT code (48 atoms): 26 s on 16 vCPUs (AMD EPYC).", "PBEsol states of a free atom in the DFT code (1 atoms): 26 s on 8 vCPUs (AMD EPYC).", "PBEsol points that settle a minimum, and its search for lower states, in the DFT code (49 atoms): 71 s on one H100.", "PBEsol points that settle a saddle, and its search for lower states, in the DFT code (49 atoms): 37 s on one H100.", "HSE06+D3(BJ) single point of a clean slab, with the search for lower states, in the DFT code (48 atoms): 28 s on one H200.", "HSE06+D3(BJ) states of a free atom in the DFT code (1 atoms): 49 s on 8 vCPUs (AMD EPYC).", "HSE06+D3(BJ) single point of a clean slab, for its band edges, in the DFT code (48 atoms): 9 s on one H200.", "HSE06+D3(BJ) single points, with the search for lower states, in the DFT code (49 atoms): 62 s on one H100."]}